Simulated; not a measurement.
{"material": "amorphous As₄₉Te₅₁", "nominal_atomic_percent": {"As": 49.0, "Te": 51.0}, "how_its_cells_were_made": "A learned potential (a NEP) cooled 6 melts of about 100 atoms (starting temperature 1200 K) at 0.7 K/ps, under 0.3 GPa, and another, PET-MAD, annealed them. VASP, in r²SCAN+rVV10 without spin, then relaxed each glass's atoms and volume at 0 K. The melts were cooled under a load, which was chosen to bring six trial glasses near their measured densities. So fast a quench leaves more disorder than a real glass has, and the composition may really crystallise or unmix.", "cell": "Number 1 of 6. One cell's values scatter about the glass's.", "atoms_in_the_cell": {"As": 48, "Te": 50}, "structure": {"method": "A learned potential's quench, last relaxed in r²SCAN+rVV10 by our DFT code.", "cubic_cell_side_angstrom": 14.58, "positions_angstrom": {"As": [[10.69, 6.02, 5.12], [4.14, 3.27, 1.59], [5.54, 6.17, 2.73], [1.23, 8.59, 1.72], [1.1, 12.85, 11.48], [1.06, 7.01, 11.91], [0.97, 14.42, 8.33], [8.53, 8.44, 2.01], [11.31, 13.93, 3.23], [9.19, 0.29, 2.3], [5.56, 0.44, 8.69], [13.72, 12.88, 5.33], [6.02, 1.64, 1.71], [3.08, 7.54, 4.42], [9.87, 5.25, 11.74], [7.76, 13.89, 4.09], [14.06, 7.01, 0.8], [5.84, 1.41, 12.48], [5.12, 0.16, 14.52], [9.57, 0.7, 7.08], [5.16, 4.59, 8.06], [2.6, 14.05, 6.47], [13.08, 11.39, 7.26], [13.15, 2.65, 3.25], [4.26, 12.96, 7.98], [0.9, 4.08, 10.61], [10.92, 8.33, 2.74], [6.8, 12.88, 14.43], [9.51, 13.2, 5.69], [11.68, 8.07, 6.18], [8.81, 5.56, 14.0], [10.91, 9.91, 4.68], [5.14, 5.27, 0.44], [9.47, 2.48, 3.47], [1.78, 9.84, 14.22], [3.86, 10.99, 0.47], [14.16, 10.08, 2.73], [1.39, 11.93, 5.95], [2.15, 1.98, 11.11], [11.44, 1.47, 4.58], [12.23, 13.99, 12.48], [4.82, 4.04, 3.86], [5.59, 11.62, 12.54], [3.03, 8.02, 13.1], [0.6, 11.93, 8.31], [9.35, 5.43, 7.17], [8.01, 11.84, 7.19], [3.05, 6.57, 0.56]], "Te": [[6.46, 9.07, 13.08], [13.86, 0.61, 6.49], [1.33, 8.12, 6.35], [8.2, 2.98, 14.29], [3.94, 5.98, 9.9], [0.97, 4.98, 14.58], [1.04, 3.93, 7.95], [12.3, 0.17, 9.9], [8.0, 2.37, 5.74], [12.94, 4.65, 5.16], [9.49, 7.97, 8.05], [7.65, 11.55, 2.86], [3.27, 11.42, 2.99], [0.38, 1.29, 12.97], [3.93, 3.31, 12.5], [0.96, 8.94, 10.01], [13.01, 0.1, 1.37], [11.27, 12.28, 8.87], [8.45, 14.18, 12.94], [4.51, 0.51, 3.64], [8.31, 9.85, 5.05], [11.99, 10.11, 1.13], [13.56, 8.15, 13.02], [2.72, 10.77, 11.13], [8.14, 5.87, 2.58], [13.16, 3.12, 11.44], [9.18, 8.79, 14.04], [5.2, 7.63, 5.96], [0.96, 12.9, 2.54], [13.59, 11.75, 12.62], [11.39, 8.06, 10.17], [3.42, 2.58, 7.81], [11.14, 5.7, 0.67], [7.46, 5.83, 10.78], [2.06, 1.0, 2.54], [7.23, 10.83, 10.66], [11.09, 4.14, 8.69], [3.67, 8.31, 8.22], [2.4, 4.97, 4.29], [11.88, 2.9, 0.97], [4.56, 14.19, 11.01], [10.29, 12.21, 12.28], [5.68, 12.12, 6.0], [9.67, 2.64, 11.91], [5.27, 8.88, 1.21], [6.97, 3.35, 9.58], [13.83, 7.79, 4.19], [8.01, 14.07, 8.99], [2.39, 13.66, 13.6], [12.91, 6.22, 8.83]]}}, "density": {"method": "The volume that VASP's r²SCAN+rVV10 gave after the learned potential's quench.", "known_error": "It was about 4% under the measured density in 32 chalcogenide glasses and films.", "g_per_cm3": 5.34}, "thermal_conductivity": {"method": "Calculated by the harmonic theory of Allen and Feldman, in r²SCAN+rVV10 without spin, by our plane-wave PAW DFT code. That relaxed the cell's atoms again at its volume, to 0.003 eV/Å, and found its force constants by perturbation theory, at 300 eV and Γ. They were interpolated to 4×4×4 wavevectors, with the long-ranged forces of the Born charges. A mode's diffusivity sums its couplings to the others by the heat flux, and we gave that sum's delta function a Gaussian's standard deviation of 0.33 meV, which is four spacings of the lower half of the modes. The modes have Bose–Einstein statistics, and the structure is frozen at every temperature. Anharmonicity, the long free paths of sound waves, any electrons' heat and a film's interfaces are left out.", "known_error": "It usually reads low, and it failed its check on changes. For about 35 chalcogenide glasses and films at room temperature, it gave a median of about 0.75 of the measured value, and 0.6 to 1.15 for eight in ten. Most bulk selenides read about 0.7, as did Ge₂Sb₂Te₅, the best-measured film, while one laboratory's films and two Te-rich glasses mostly read high. It followed the changes among bulk Ge–Ga–Se glasses, but among like tellurides it did worse than assuming none. Other temperatures are unchecked, and many such glasses soften or crystallise below 600 K.", "at_300_k_w_per_m_k": 0.13, "along_x_y_and_z_at_300_k_w_per_m_k": [0.145, 0.122, 0.123], "by_temperature_w_per_m_k": {"100 K": 0.121, "150 K": 0.126, "200 K": 0.128, "250 K": 0.129, "300 K": 0.13, "400 K": 0.13, "500 K": 0.131, "600 K": 0.131}}, "dielectric_response": {"method": "Perturbation theory in r²SCAN+rVV10 by our DFT code, on one shifted k-point, with the ions' part from the harmonic modes at Γ. One soft mode can dominate that part in a cell.", "known_error": "These weren't checked against measurements, and defect levels in a quenched cell's gap can inflate them. In 99 chalcogenide cells the electronic constant was a median 6% above that of a method in VASP, and the static one 9%. In this cell, the program warned that the k-points may be too few for this response.", "electronic_dielectric_constant": 19.0, "static_dielectric_constant": 32.7, "mean_born_charges_e": {"As": 0.69, "Te": -0.66}}, "run_times": ["r²SCAN+rVV10 relaxation, perturbation theory with a field and Allen–Feldman sums in our DFT code (98 atoms): 1,192 s on 16 vCPUs (AMD EPYC)."]}